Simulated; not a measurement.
{"material": "amorphous SiO₂/largely crystalline HfO₂ with an oxide layer of 75% Al and 25% Hg", "family": "dipole layers between amorphous silica and largely crystalline hafnia", "design": {"dopant": "Al", "codopant": "Hg", "share": 25}, "added_cations_1e14_per_cm2": {"Al": 5.44, "Hg": 1.81}, "method": "Learned potentials made this structure. NEP89 quenched the two films, and PET-MAD relaxed them, and then, with every mass set to 25 u, melted the middle of the stack at 5000 K, held it at 3200 K for 4.5 ps, cooled it to 1400 K in 9 ps and then to 100 K, and relaxed it. r²SCAN at 500 eV (PAW, Γ point, dipole correction) then relaxed it for up to 12 steps, towards 0.12 eV/Å. Atoms tagged 0 stayed where the potentials put them, and those tagged 2 moved as one body. The undoped stacks' and crystalline oxides' values were calculated beforehand in the DFT code, with the same PAW files. A threshold shift is the vacuum step of a blank, which is the same stack with a layer of HfO₂, less this stack's.", "check_against_measurements": "This method missed its check: for six elements, differences between mean shifts were 0.32 V off, where 0.25 was allowed and predicting no change gives 0.44. That supports a large change's direction, and not its size. The other quantities are unchecked. Measured with Al alone, in other stacks: +40 mV for each 10¹⁴/cm² (Suarez-Segovia et al., IEEE Electron Device Letters), and +0.12 V for 0.56 nm of its oxide (Zheng et al., IEEE Transactions on Electron Devices, 2022). No measured shift was compared for Hg.", "limits": "There is no silicon channel, gate metal or fixed charge, and the layer was put at the interface by hand. The potentials have no explicit long-range electrostatics. PET-MAD's energies favour large dipoles more than r²SCAN's do, so it probably exaggerates differences between layers. The slab's free faces can set its gap. The melt's height is fixed by an assumed volume for each oxide, which the added thickness mostly repeats.", "note": "This is one small glass. Its step scatters from glass to glass by 0.6 to 1.2 V, depending on the layer, so only the mean of many is a prediction. A state's shares are as the DFT code divides it among the atoms, and another division would give other shares.", "zero_of_the_shifts": "The blank only adds HfO₂ to HfO₂, which should shift nothing, yet its vacuum step lies 0.26 ± 0.05 V from that of the stack with no layer, for an unknown cause. So the zero of these shifts is unsure by about that much, and those from the blank were mostly more negative than the measured ones.", "threshold_shift_of_all_cells_V": {"mean": -0.363, "standard_error": 0.088, "cells": 101, "mean_from_the_stack_with_no_layer": -0.082}, "r2SCAN": {"vacuum_step_hafnia_less_silica_eV": -1.324, "slab_gap_eV": 2.395, "highest_filled_state_shares": {"Si": 0.01, "O": 0.94, "Hf": 0.04, "Hg": 0.01, "Al": 0.0}, "lowest_empty_state_shares": {"Si": 0.03, "O": 0.49, "Hf": 0.03, "Hg": 0.44, "Al": 0.02}, "threshold_shift_V": -0.528, "largest_force_left_eV_per_angstrom": 0.614, "dopants": {"Al": {"effective_coordination_number": 4.04, "oxygen_bond_angstrom": 1.774, "share_of_its_oxygens_on_Si": 0.25, "share_of_its_oxygens_on_Hf": 0.75}, "Hg": {"effective_coordination_number": 2.87, "oxygen_bond_angstrom": 2.171, "share_of_its_oxygens_on_Si": 0.57, "share_of_its_oxygens_on_Hf": 0.43}}, "Si_O_Si_bridges": 42, "oxygens_on_one_Si": 12, "O_O_bonds": 0}, "structure_from_the_learned_potentials": {"cell_angstrom": [10.5, 10.5, 28.0], "elements": "Si Si Si O O O O O Si O O O O O O O O O Si O Si O O O Si O O O O O Si O Si O O Si Si O Si Si Si O O O Si O O O Si O O Si O Si Si O O O O O O O O Si O O O Si Si O Si Si Hf O O Hf Hf O Hf O O O O O O Hf O Hf O Hf Hf O O Hf Hf O O O O Hf O O Hf O O O O Hf Hf Hf O Hf O O O O O Hf O O O O O Hf O Hf Hf O Hf O O O Hf O Hf O O O O O Hf O O O O Hg Al O Al O O Hg O Al O O O O Al Al O Al O", "tags": "1010001100100101101101001010101101011000111101100110110100011001010110001221222122211212222212121222111211211122111121211121212211112222212111211111111111111111111", "positions_angstrom": [[4.368, 8.978, 11.02], [5.356, 6.507, 5.667], [5.563, 1.64, 9.04], [4.18, 5.397, 5.506], [1.628, 4.806, 5.434], [1.114, 8.47, 7.601], [4.932, 2.551, 10.123], [10.333, 2.824, 14.594], [8.049, 5.33, 5.879], [6.78, 2.412, 8.332], [7.931, 0.696, 12.184], [6.089, 2.103, 5.815], [2.906, 4.525, 7.73], [9.49, 0.268, 14.298], [0.042, 10.028, 5.802], [8.034, 2.927, 10.842], [3.558, 7.639, 11.426], [6.75, 5.894, 5.074], [2.898, 5.58, 9.008], [5.578, 9.205, 12.094], [1.043, 8.726, 6.009], [5.181, 8.428, 9.617], [2.514, 9.02, 5.45], [9.442, 9.755, 8.135], [0.192, 1.598, 9.382], [4.476, 9.098, 7.353], [1.654, 8.993, 12.847], [7.927, 3.803, 6.387], [9.77, 9.39, 11.929], [8.487, 1.21, 6.584], [9.234, 3.891, 10.343], [1.363, 1.097, 10.336], [0.017, 8.71, 8.759], [9.978, 4.69, 11.54], [3.513, 2.834, 5.793], [8.781, 10.071, 12.98], [7.9, 1.277, 10.669], [0.571, 7.324, 5.348], [4.574, 1.642, 6.166], [4.758, 7.742, 8.187], [0.307, 1.312, 14.358], [9.284, 0.938, 9.9], [3.389, 10.32, 11.077], [2.952, 2.477, 11.791], [0.358, 5.767, 5.788], [10.437, 3.179, 9.539], [0.894, 8.932, 10.107], [5.62, 6.753, 7.25], [9.351, 6.058, 8.313], [1.487, 5.621, 9.883], [8.676, 5.015, 9.332], [4.083, 9.208, 5.772], [3.976, 5.029, 10.054], [0.892, 5.536, 11.415], [9.804, 0.37, 7.006], [9.62, 7.408, 9.115], [4.896, 7.964, 5.048], [0.142, 5.61, 7.408], [4.504, 1.344, 7.771], [6.571, 0.645, 9.939], [1.895, 4.825, 12.429], [0.369, 1.413, 7.711], [4.37, 0.25, 5.349], [3.07, 4.544, 13.531], [9.456, 5.36, 5.052], [0.345, 6.995, 11.845], [3.315, 7.041, 8.354], [0.647, 8.585, 11.695], [2.337, 1.018, 11.714], [8.207, 6.273, 7.199], [3.06, 4.377, 6.107], [7.349, 2.369, 6.796], [4.504, 4.887, 18.822], [9.836, 5.224, 22.896], [6.339, 8.031, 22.951], [9.929, 4.075, 16.099], [1.089, 9.182, 22.52], [9.838, 10.474, 22.897], [8.086, 3.932, 22.525], [4.102, 8.132, 14.229], [1.088, 7.712, 21.13], [1.086, 5.188, 20.938], [2.836, 5.224, 22.892], [9.773, 4.013, 18.228], [6.703, 1.338, 19.372], [2.838, 1.349, 21.422], [7.295, 5.877, 16.961], [8.09, 9.181, 22.525], [6.334, 2.782, 22.952], [6.337, 1.345, 21.427], [1.087, 3.932, 22.52], [8.085, 2.461, 21.138], [2.934, 9.244, 18.58], [2.838, 6.598, 21.422], [8.135, 2.651, 18.512], [4.596, 10.438, 20.939], [6.103, 6.572, 19.331], [2.838, 8.034, 22.947], [4.593, 5.189, 20.94], [4.588, 3.932, 22.522], [9.804, 1.821, 19.401], [3.062, 6.725, 19.34], [1.208, 7.733, 18.658], [8.088, 7.711, 21.136], [4.453, 4.408, 12.642], [6.471, 9.032, 18.835], [8.087, 5.185, 20.942], [3.26, 7.139, 15.903], [5.975, 8.863, 14.013], [9.441, 9.911, 16.736], [4.59, 7.713, 21.134], [9.835, 1.346, 21.424], [1.592, 6.861, 17.019], [8.479, 8.123, 16.465], [8.885, 9.2, 18.636], [1.363, 3.606, 16.901], [8.087, 10.436, 20.942], [4.723, 1.597, 14.882], [6.337, 5.222, 22.899], [9.848, 6.876, 19.193], [3.535, 1.697, 16.506], [6.189, 3.815, 18.332], [1.086, 10.438, 20.938], [7.929, 7.385, 18.431], [9.841, 8.034, 22.948], [4.634, 8.255, 18.942], [4.591, 9.182, 22.522], [1.085, 2.461, 21.13], [1.048, 3.139, 18.933], [1.136, 1.075, 12.975], [0.718, 0.725, 15.873], [6.567, 6.988, 14.527], [6.339, 6.596, 21.426], [4.588, 2.463, 21.132], [9.837, 6.597, 21.423], [6.338, 10.472, 22.9], [2.839, 10.475, 22.89], [0.61, 9.403, 17.666], [2.836, 2.784, 22.946], [2.535, 9.172, 15.738], [2.239, 0.156, 17.219], [1.943, 1.391, 18.75], [9.838, 2.784, 22.949], [8.273, 0.807, 17.503], [5.903, 0.047, 15.1], [5.284, 6.414, 11.876], [7.629, 10.359, 19.071], [8.106, 3.283, 16.539], [2.881, 9.398, 13.999], [7.968, 8.885, 13.635], [3.937, 4.911, 16.908], [7.932, 6.492, 12.091], [9.338, 5.67, 15.163], [4.035, 3.602, 11.079], [3.559, 0.479, 13.65], [2.942, 5.778, 14.529], [3.01, 3.248, 14.524], [5.66, 3.282, 15.416], [3.014, 3.505, 16.292], [6.56, 4.208, 16.603], [4.726, 7.547, 17.156], [7.96, 6.687, 15.506], [2.935, 3.815, 19.24]]}, "structure_after_r2SCAN": {"cell_angstrom": [10.5, 10.5, 28.0], "elements": "Si Si Si O O O O O Si O O O O O O O O O Si O Si O O O Si O O O O O Si O Si O O Si Si O Si Si Si O O O Si O O O Si O O Si O Si Si O O O O O O O O Si O O O Si Si O Si Si Hf O O Hf Hf O Hf O O O O O O Hf O Hf O Hf Hf O O Hf Hf O O O O Hf O O Hf O O O O Hf Hf Hf O Hf O O O O O Hf O O O O O Hf O Hf Hf O Hf O O O Hf O Hf O O O O O Hf O O O O Hg Al O Al O O Hg O Al O O O O Al Al O Al O", "tags": "1010001100100101101101001010101101011000111101100110110100011001010110001221222122211212222212121222111211211122111121211121212211112222212111211111111111111111111", "positions_angstrom": [[4.399, 9.052, 10.903], [5.356, 6.507, 5.667], [5.567, 1.628, 9.018], [4.18, 5.397, 5.506], [1.628, 4.806, 5.434], [1.114, 8.47, 7.601], [4.998, 2.568, 10.111], [10.286, 2.807, 14.386], [8.049, 5.33, 5.879], [6.78, 2.412, 8.332], [7.943, 0.652, 12.149], [6.089, 2.103, 5.815], [2.906, 4.525, 7.73], [9.556, 0.232, 14.216], [0.042, 10.028, 5.802], [8.0, 2.901, 10.842], [3.473, 7.818, 11.376], [6.75, 5.894, 5.074], [2.887, 5.584, 8.98], [5.623, 9.322, 11.951], [1.043, 8.726, 6.009], [5.224, 8.412, 9.592], [2.514, 9.02, 5.45], [9.442, 9.755, 8.135], [0.197, 1.601, 9.358], [4.476, 9.098, 7.353], [1.632, 8.998, 12.845], [7.927, 3.803, 6.387], [9.719, 9.256, 11.909], [8.487, 1.21, 6.584], [9.162, 3.854, 10.272], [1.398, 1.105, 10.253], [0.017, 8.71, 8.759], [9.857, 4.767, 11.489], [3.513, 2.834, 5.793], [8.799, 10.035, 12.943], [7.886, 1.24, 10.638], [0.571, 7.324, 5.348], [4.574, 1.642, 6.166], [4.758, 7.742, 8.187], [0.352, 1.313, 14.224], [9.29, 0.95, 9.888], [3.427, 10.378, 10.929], [3.006, 2.438, 11.78], [0.358, 5.767, 5.788], [10.448, 3.185, 9.603], [0.897, 8.924, 10.11], [5.62, 6.753, 7.25], [9.351, 6.058, 8.313], [1.434, 5.636, 9.815], [8.634, 4.986, 9.286], [4.083, 9.208, 5.772], [3.892, 5.043, 10.1], [0.901, 5.532, 11.34], [9.804, 0.37, 7.006], [9.629, 7.396, 9.134], [4.896, 7.964, 5.048], [0.142, 5.61, 7.408], [4.504, 1.344, 7.771], [6.566, 0.613, 9.903], [1.798, 4.648, 12.299], [0.369, 1.413, 7.711], [4.37, 0.25, 5.349], [2.95, 4.435, 13.453], [9.456, 5.36, 5.052], [0.42, 6.953, 11.886], [3.315, 7.041, 8.354], [0.659, 8.555, 11.684], [2.359, 1.0, 11.613], [8.207, 6.273, 7.199], [3.06, 4.377, 6.107], [7.349, 2.369, 6.796], [4.46, 4.912, 18.517], [9.754, 5.088, 22.6], [6.257, 7.895, 22.656], [9.886, 4.029, 15.925], [1.007, 9.046, 22.225], [9.756, 10.338, 22.602], [8.005, 3.796, 22.229], [4.295, 8.075, 14.179], [1.006, 7.577, 20.834], [1.004, 5.052, 20.642], [2.754, 5.089, 22.596], [9.672, 3.985, 18.033], [6.629, 1.258, 19.067], [2.756, 1.213, 21.126], [7.181, 5.869, 16.588], [8.008, 9.046, 22.229], [6.253, 2.646, 22.657], [6.255, 1.21, 21.131], [1.005, 3.797, 22.224], [8.003, 2.325, 20.843], [2.871, 9.175, 18.411], [2.756, 6.463, 21.126], [8.058, 2.579, 18.268], [4.514, 10.302, 20.644], [6.048, 6.502, 19.05], [2.757, 7.899, 22.652], [4.511, 5.053, 20.644], [4.506, 3.796, 22.226], [9.743, 1.735, 19.1], [2.998, 6.645, 19.054], [1.126, 7.698, 18.443], [8.006, 7.576, 20.84], [4.412, 4.297, 12.648], [6.428, 8.967, 18.546], [8.005, 5.049, 20.646], [3.175, 6.993, 15.81], [5.973, 9.123, 13.826], [9.417, 9.871, 16.493], [4.508, 7.577, 20.838], [9.753, 1.21, 21.129], [1.459, 6.769, 16.81], [8.401, 8.084, 16.215], [8.846, 9.143, 18.369], [1.219, 3.488, 16.713], [8.005, 10.3, 20.646], [4.647, 1.712, 14.708], [6.255, 5.087, 22.603], [9.768, 6.819, 18.909], [3.572, 1.683, 16.396], [6.108, 3.798, 18.007], [1.004, 10.302, 20.642], [7.863, 7.347, 18.2], [9.759, 7.898, 22.652], [4.582, 8.23, 18.753], [4.509, 9.046, 22.227], [1.003, 2.325, 20.835], [0.947, 3.096, 18.755], [1.157, 1.052, 12.84], [0.804, 0.76, 15.711], [6.923, 6.63, 13.759], [6.257, 6.46, 21.13], [4.506, 2.327, 20.837], [9.755, 6.461, 21.128], [6.256, 10.336, 22.605], [2.757, 10.339, 22.595], [0.582, 9.369, 17.425], [2.754, 2.649, 22.65], [2.58, 9.068, 15.627], [2.239, 0.116, 17.092], [1.932, 1.34, 18.602], [9.756, 2.648, 22.654], [8.238, 0.753, 17.218], [5.953, 0.247, 14.905], [4.692, 6.454, 12.367], [7.575, 10.293, 18.782], [8.07, 3.245, 16.279], [2.931, 9.31, 13.927], [7.933, 8.945, 13.716], [3.805, 4.967, 16.59], [8.373, 5.77, 12.634], [9.407, 5.679, 14.92], [4.041, 3.576, 11.024], [3.613, 0.365, 13.546], [2.864, 5.838, 14.212], [2.866, 3.216, 14.506], [5.645, 3.372, 15.072], [2.914, 3.432, 16.325], [6.547, 4.176, 16.315], [4.679, 7.465, 16.978], [7.998, 6.662, 15.259], [2.902, 3.755, 18.73]]}, "run_times": ["melt and quench of 2 cells with the learned potential PET-MAD, 64 runs (163 atoms): 2,232 to 5,127 s each on 4 vCPUs (AMD EPYC, Intel Xeon).", "r²SCAN relaxation, 123 runs (163 atoms): 96 to 1,731 s each on 16 vCPUs (AMD EPYC, Intel Xeon).", "HSE06 single point, 3 runs (163 atoms): 412 to 767 s each on 16 vCPUs (AMD EPYC, Intel Xeon)."]}